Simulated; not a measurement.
{"formula": "TiW(PO4)3", "space_group": "R3c", "property": "band gap", "method": {"name": "HSE06, without phonons or spin–orbit coupling", "program": "dft", "known_error": "In our one test on a magnet of a 4d or 5d metal HSE06's gap was about 2 eV wider than the measured one, and in 44 magnetic insulators of 3d metals it missed by 0.7 eV on average."}, "notes": ["Those differ slightly, which adds to the error of any difference between the runs, and can by itself fail a check.", "HSE06's band edges were sought on its k-mesh, at points where the ground state's bands lie at or near their edges, and where its own levels pointed to a narrower gap. So a place that symmetry doesn't fix is usually taken from those bands, and is only rough.", "Spin–orbit coupling, which is left out, may change this gap.", "An atomic sphere holds only a third to three quarters of a 4d or 5d ion's spin.", "Coordinates of k are in the reciprocal axes of the conventional cell.", "The remaining notes are on the crystal's structure and ground state.", "The gap in r²SCAN+U may be too narrow, but a U on Mo or W can also open a gap in a crystal that is really a metal.", "The magnetic orders were compared without spin–orbit coupling, which is strong on W, and can change which is lowest.", "r²SCAN+U can choose the wrong magnetic order, or give one to a crystal that really has none.", "A U can give moments to a compound with one d electron that really has none, as it does the metal SrVO₃, and VO₂, whose ions really pair."], "caution": "Some of these results are doubtful; see the notes after them.", "values": {"band_gap_eV": 1.73, "gap_type": "direct", "valence_top_at": "near k = (0.13, 0, 0.13)", "conduction_bottom_at": "near k = (0.13, 0, 0.13)", "least_direct_gap_eV": 1.73, "band_gap_with_spin_orbit_eV": null, "sizes_of_the_largest_moments_within_atomic_spheres_μB": {"W": 0.45}}, "structure": {"cell": {"a": 8.646, "c": 21.452}, "sites": [["Ti", "6a", 0, 0, 0.0001], ["W", "6a", 0, 0, 0.2197], ["P", "18b", 0.0035, 0.2866, 0.1098], ["O", "18b", 0.0223, 0.1931, 0.0533], ["O", "18b", 0.0278, 0.1967, 0.7716], ["O", "18b", 0.1568, 0.4665, 0.8363], ["O", "18b", 0.1662, 0.4708, 0.1163]], "relaxed_in": "r²SCAN+U (U = 1.4 eV on Ti and 3 eV on W)", "starting_structure": "a calculated one from the Materials Project"}, "ground_state": {"method": "r²SCAN+U", "program": "dft", "energy_above_hull_meV_per_atom": 7, "band_gap_eV": 1.7, "band_gap_with_spin_orbit_eV": 1.55, "magnetic_order": "antiferromagnetic"}, "notes_on_the_results": {"notes": ["The valence bands are as high at Γ, to within 0.01 eV.", "HSE06 can hold up moments and open a false gap in a compound of a 4d or 5d metal that is really a metal, as many ruthenates and molybdates are.", "HSE06 with spin–orbit coupling isn't set up here for magnets. The change that the coupling makes in r²SCAN+U would leave a gap of 1.58 eV, but what it does to this partly filled shell there needn't hold in HSE06."]}, "run_times": {"this_property": ["HSE06 single point with band energies (34 atoms, 16 k-points, bands at 4 k-points, spin-polarised): 2.0 min on 16 vCPUs (AMD EPYC).", "PBEsol+U single point, 2 runs (34 atoms, 9 k-points, spin-polarised): 17 to 20 s each on 4 vCPUs (AMD EPYC).", "PBEsol+U search for the lowest filling of the orbitals (34 atoms, 9 k-points, spin-polarised, light settings): 80 s on 4 vCPUs (AMD EPYC).", "HSE06 single point with band energies (34 atoms, 16 k-points, bands at 4 k-points, spin-polarised): 5.5 min on 16 vCPUs (AMD EPYC).", "Together these used 2.1 vCPU-hours."]}}